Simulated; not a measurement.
{"formula": "C15H12N6O3Zn", "space_group": "P-1", "property": "one free layer's structure and bands, and the energy to peel it off the crystal", "method": {"name": "r²SCAN+rVV10, with HSE06 for the gap that is marked so", "program": "dft", "known_error": "In our tests its exfoliation energies lay within the wide scatter of measurements for three crystals and 35% under the one measurement for a fourth, the gaps of 11 monolayers were on average a fifth narrower than tunnelling spectra give on a substrate (which itself narrows them), and the ionisation energies of three dichalcogenides were within 0.15 eV of the usual values on a substrate, so that with the narrow gaps their affinities came out 0.4 to 0.6 eV too large, while wide-gap BN's ionisation energy was 1.5 eV too small. Those tests were all without HSE06."}, "notes": ["The layers touch through hydrogen atoms and may be held by hydrogen bonds, which hold none of the crystals in our tests.", "Here k is in the reciprocal vectors of the layer's cell.", "The layer's values leave out spin–orbit coupling.", "The shortest contact between the crystal's layers is N–H.", "The layer was relaxed with about 14 Å of vacuum between its images, keeping its symmetry, and wasn't tested for distortions or unstable vibrations. Its cell is converged to about 0.3% by its stress, with any steps made between relaxations in fixed cells.", "The space group and the ground state are the bulk crystal's, as are the sizes of the errors in the later notes, though their warnings about the method hold for the layer too.", "The remaining notes are on the crystal's structure and ground state.", "The gap in r²SCAN+rVV10 is typically 20 to 30% too narrow, by our tests."], "caution": "Some of these results are doubtful; see the notes after them.", "structure": {"free_layer": {"layer_group_in_its_standard_setting": "p-1", "cell": {"a": 11.217, "b": 13.583, "gamma": 108.89}, "columns": ["element", "x", "y", "height_Å"], "atoms": [["Zn", 0.0, 0.0, 0.0], ["Zn", 0.5, 0.5, 0.0], ["C", 0.5148, 0.6417, -2.463], ["C", 0.092, 0.8808, -2.251], ["C", 0.1278, 0.6437, -2.16], ["C", 0.9041, 0.6217, -2.024], ["C", 0.0025, 0.5795, -1.96], ["C", 0.9732, 0.4735, -1.705], ["C", 0.008, 0.386, -1.497], ["C", 0.8827, 0.378, -1.439], ["C", 0.1004, 0.3371, -1.345], ["C", 0.2288, 0.3935, -1.273], ["C", 0.7577, 0.3174, -1.197], ["C", 0.0636, 0.2307, -1.104], ["C", 0.6645, 0.3647, -1.101], ["C", 0.731, 0.211, -0.933], ["C", 0.7177, 0.8675, -0.508], ["C", 0.2823, 0.1326, 0.508], ["C", 0.269, 0.789, 0.933], ["C", 0.3355, 0.6353, 1.101], ["C", 0.9364, 0.7693, 1.104], ["C", 0.2424, 0.6826, 1.197], ["C", 0.7712, 0.6065, 1.273], ["C", 0.8996, 0.6629, 1.345], ["C", 0.1173, 0.622, 1.439], ["C", 0.9919, 0.614, 1.497], ["C", 0.0268, 0.5265, 1.705], ["C", 0.9975, 0.4205, 1.96], ["C", 0.0959, 0.3783, 2.024], ["C", 0.8722, 0.3563, 2.16], ["C", 0.908, 0.1192, 2.251], ["C", 0.4852, 0.3583, 2.463], ["O", 0.0011, 0.9315, -1.925], ["O", 0.5785, 0.6263, -1.278], ["O", 0.8063, 0.9666, -0.155], ["O", 0.1937, 0.0334, 0.155], ["O", 0.4215, 0.3737, 1.278], ["O", 0.9989, 0.0685, 1.925], ["N", 0.2309, 0.6974, -2.321], ["N", 0.8201, 0.6541, -2.066], ["N", 0.3355, 0.4393, -1.186], ["N", 0.5906, 0.4076, -1.026], ["N", 0.031, 0.1414, -0.925], ["N", 0.7163, 0.1237, -0.747], ["N", 0.2837, 0.8763, 0.747], ["N", 0.969, 0.8586, 0.925], ["N", 0.4094, 0.5924, 1.026], ["N", 0.6645, 0.5607, 1.186], ["N", 0.1799, 0.3459, 2.066], ["N", 0.7691, 0.3026, 2.321], ["H", 0.063, 0.8341, -3.153], ["H", 0.4967, 0.5751, -3.136], ["H", 0.5725, 0.7121, -2.971], ["H", 0.0043, 0.9836, -2.59], ["H", 0.1859, 0.9372, -2.373], ["H", 0.4261, 0.6513, -2.165], ["H", 0.6664, 0.6352, -1.525], ["H", 0.0935, 0.8304, -1.414], ["H", 0.7641, 0.8257, -1.142], ["H", 0.6387, 0.8789, -1.045], ["H", 0.3176, 0.1781, -0.392], ["H", 0.7703, 0.0223, -0.359], ["H", 0.2297, 0.9777, 0.359], ["H", 0.6824, 0.8219, 0.392], ["H", 0.3614, 0.1211, 1.045], ["H", 0.2359, 0.1742, 1.142], ["H", 0.9065, 0.1696, 1.414], ["H", 0.3336, 0.3648, 1.525], ["H", 0.5739, 0.3487, 2.165], ["H", 0.8141, 0.0628, 2.373], ["H", 0.9957, 0.0164, 2.59], ["H", 0.4275, 0.2879, 2.971], ["H", 0.5033, 0.4249, 3.136], ["H", 0.937, 0.1658, 3.153]], "relaxed_in": "r²SCAN+rVV10"}, "bulk_crystal": {"cell": {"a": 7.541, "b": 8.86, "c": 12.232, "alpha": 86.57, "beta": 81.82, "gamma": 85.98}, "sites": [["Zn", "1a", 0, 0, 0], ["Zn", "1g", 0, 0.5, 0.5], ["C", "2i", 0.0206, 0.3777, 0.263], ["C", "2i", 0.0867, 0.1543, 0.5674], ["C", "2i", 0.1335, 0.026, 0.7401], ["C", "2i", 0.1895, 0.7111, 0.1101], ["C", "2i", 0.1602, 0.0298, 0.6247], ["C", "2i", 0.2768, 0.919, 0.5702], ["C", "2i", 0.291, 0.2364, 0.9801], ["C", "2i", 0.3445, 0.9653, 0.29], ["C", "2i", 0.3687, 0.8573, 0.4759], ["C", "2i", 0.3914, 0.418, 0.4036], ["C", "2i", 0.3921, 0.7926, 0.5789], ["C", "2i", 0.4163, 0.8558, 0.3613], ["C", "2i", 0.4274, 0.68, 0.7601], ["C", "2i", 0.4549, 0.255, 0.681], ["C", "2i", 0.4752, 0.6829, 0.645], ["O", "2i", 0.0349, 0.4994, 0.6668], ["O", "2i", 0.143, 0.172, 0.0497], ["O", "2i", 0.213, 0.8378, 0.0323], ["N", "2i", 0.0258, 0.2589, 0.5207], ["N", "2i", 0.1159, 0.0227, 0.8359], ["N", "2i", 0.2783, 0.4986, 0.4473], ["N", "2i", 0.2843, 0.0569, 0.2316], ["N", "2i", 0.3456, 0.3479, 0.7113], ["N", "2i", 0.3805, 0.6827, 0.8546], ["H", "2i", -0.0178, 0.2698, 0.3045], ["H", "2i", 0.0395, 0.6052, 0.8131], ["H", "2i", 0.0873, 0.6398, 0.0897], ["H", "2i", 0.1502, 0.4516, 0.6844], ["H", "2i", 0.1477, 0.7539, 0.1919], ["H", "2i", 0.1664, 0.3735, 0.243], ["H", "2i", 0.1877, 0.1321, 0.1185], ["H", "2i", 0.2744, 0.7954, 0.9633], ["H", "2i", 0.3165, 0.6435, 0.1101], ["H", "2i", 0.2401, 0.2936, 0.9088], ["H", "2i", 0.3501, 0.3177, 0.0256], ["H", "2i", 0.394, 0.1485, 0.9518]], "relaxed_in": "r²SCAN+rVV10", "starting_structure": "a measured one from the Crystallography Open Database"}}, "values": {"exfoliation_energy_meV_per_Å2": 17.0, "exfoliation_energy_meV_per_atom": 33, "layer_band_gap_eV": 3.13, "layer_gap_is_direct": null, "layer_least_direct_gap_eV": 3.15, "layer_least_direct_gap_at": "Γ", "layer_band_gap_hse06_eV": 3.96, "layer_ionisation_energy_eV": 5.1, "layer_electron_affinity_eV": 1.96, "layer_magnetic_order": "none", "layer_thickness_between_outermost_nuclei_Å": 6.31, "layer_strain_when_freed_percent": {"least": -1.2, "greatest": 1.6}, "layer_spacing_in_the_crystal_Å": 5.61, "shortest_contact_between_layers_Å": 1.73}, "ground_state": {"method": "r²SCAN+rVV10", "program": "dft", "energy_above_hull_meV_per_atom": 384, "magnetic_order": "none"}, "notes_on_the_results": {"notes": ["The layer changes its shape when it's freed, with atoms moving by up to 2.8 Å.", "The layer's gap comes out indirect, with its valence top at k = (0.5, 0) and its conduction bottom at Γ, but by under 0.1 eV, too little for the method to settle.", "In HSE06, by the DFT code, at the same positions and without spin–orbit coupling, the layer's gap is 3.96 eV, direct or nearly so. The crystal's gap in HSE06 is 3.76 eV."]}, "run_times": {"this_property": ["r²SCAN+rVV10 single point, 11 runs (74 atoms): from 8 s (20 k-points) to 20 s (4 k-points, cell with vacuum) on 16 vCPUs (AMD EPYC), summing to 2.4 min.", "r²SCAN+rVV10 relaxation in a fixed cell, 8 runs (74 atoms): from 41 s (4 k-points, cell with vacuum, 10 steps) to 2.0 min (4 k-points, cell with vacuum, 24 steps) on 16 vCPUs (AMD EPYC), summing to 9.0 min.", "r²SCAN+rVV10 single point with band energies, 2 runs (74 atoms, 4 k-points, cell with vacuum): 54 s (bands at 28 k-points) and 77 s (bands at 40 k-points) on 16 vCPUs (AMD EPYC).", "HSE06 single point with band energies, 2 runs (74 atoms): 40 s (12 k-points, bands at 3 k-points) and 54 s (4 k-points, bands at 1 k-point, cell with vacuum) on 32 vCPUs (AMD EPYC).", "Together these used 4.5 vCPU-hours."]}}